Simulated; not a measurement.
{"formula": "La2WO6", "space_group": "Pmn2_1", "property": "point defect", "of": {"defect": "interstitial H"}, "method": {"name": "HSE06 supercell at one k-point, with the atoms held where r²SCAN left them after a search in PBEsol, and corrected for its size", "program": "VASP 6.6.1, with our DFT code for the band gap and the permittivities, and pydefect 0.10.1 for the correction", "known_error": "This sort of defect wasn't checked systematically, but donors' levels deeper than 0.1 eV were 0.3 eV from measured ones on average, and anion vacancies' 0.5 eV."}, "notes": ["Charges from +1 to −1 were calculated, in a supercell of 108 atoms whose images lie 10.5 Å apart. There, at one mean-value k-point, away from Γ, VASP relaxed eleven defect structures with PBEsol, and then, with r²SCAN, the best at each charge that the defect held. A relaxation stops, often at its first step in the second functional, once it is predicted to gain under 4 meV more in the first or 8 meV in the second, and that gain is counted. One that runs out of steps may have up to 50 meV left. The size correction (after Kumagai and Oba) uses a static permittivity of 18 to 25 by axis.", "Only its likeliest places were calculated, so a lower one may have been missed. Only the nearest neighbours are listed, so longer bonds may be left out.", "In such a compound of W, HSE06's gap may be too wide as well as too narrow, and the levels' depths err with it.", "The remaining notes are on the crystal's structure and ground state.", "A real form can lie above another if it is made at high pressure or temperature. DFT can also misrank two forms, as r²SCAN puts rutile above anatase, and hcp Co above bcc.", "In a wide-gap oxide of Ti, V, Nb, Ta, Mo or W, the gap in r²SCAN is typically 0 to 15% below the measured edge of absorption, by our tests."], "structure": {"cell": {"a": 16.578, "b": 8.89, "c": 5.529}, "sites": [["La", "2a", 0, 0.0371, 0], ["La", "2a", 0, 0.7106, 0.4158], ["La", "4b", 0.1598, 0.0059, 0.5065], ["La", "4b", 0.1811, 0.3411, 0.0371], ["W", "2a", 0, 0.2492, 0.5205], ["W", "4b", 0.1682, 0.7299, 0.989], ["O", "2a", 0, 0.0077, 0.5414], ["O", "2a", 0, 0.4482, 0.5373], ["O", "4b", 0.0794, 0.2117, 0.2743], ["O", "4b", 0.0837, 0.2139, 0.7565], ["O", "4b", 0.0957, 0.874, 0.17], ["O", "4b", 0.0996, 0.7709, 0.7283], ["O", "4b", 0.1108, 0.5828, 0.1494], ["O", "4b", 0.2296, 0.572, 0.8593], ["O", "4b", 0.2416, 0.798, 0.231], ["O", "4b", 0.2449, 0.8608, 0.7701]], "relaxed_in": "r²SCAN", "starting_structure": "a measured one from the Crystallography Open Database"}, "values": {"host_band_gap_eV": 4.34, "stable_charges": [1, -1], "further_charges_may_be_stable": true, "transition_levels": [{"charges": "+1/-1", "above_valence_band_eV": 3.61, "below_conduction_band_eV": 0.73}]}, "ground_state": {"method": "r²SCAN", "program": "our DFT code", "energy_above_hull_meV_per_atom": 7, "magnetic_order": "none"}, "notes_on_the_results": {"notes": ["VASP then ran HSE06 on three of the defect's structures and on the perfect cell, with the atoms held. Those are the states that were stable in r²SCAN or might become so, and the hybrid hasn't tested any other charge. The valence-band top is the perfect cell's highest level, moved by r²SCAN's step from its k-point to the true top, and the gap of 4.3 eV is HSE06's by our DFT code. These values leave out spin–orbit coupling, which narrows the ground state's gap by 0.04 eV.", "As the Fermi level rises through the gap, the defect's charge goes from +1 to −1. (+1/−1) lies 3.61 eV above the valence-band top and 0.73 eV below the conduction-band bottom. It takes more than one electron at once, but there the charge 0 lies 0.06 eV higher, so near that a negative U isn't shown.", "Counting from the valence-band top, the study from r²SCAN's energies, in the same gap, has (+1/0) at 3.50 eV; (0/−1) unsettled at 3.52 eV. That study's energy at a charge of 0 isn't plain r²SCAN's, whose self-interaction tends to spread a carrier. The trapped electron's energy is taken from its orbital, as calculated in the same structure without that carrier.", "At a charge of +1, it has 1 O at 1.00 Å. At a charge of −1, it has 1 W at 1.89 Å, 2 O at 2.15 to 2.19 Å and 2 La at 2.43 to 2.65 Å.", "With self-interaction taken out, the study in r²SCAN traps an electron 0.84 eV from the conduction-band bottom, at a charge of 0. Methods can differ by half an eV or more on such a carrier, even on one structure.", "The remaining notes are on the crystal's structure and ground state.", "The crystal lies 7 meV per atom above another structure of this formula, one from the Materials Project in space group P2_12_12_1."]}, "run_times": {"this_property": ["Our DFT code, r²SCAN single point (54 atoms, 12 k-points): 43 s on 4 vCPUs (AMD EPYC).", "Our DFT code, HSE06 single point with band energies (54 atoms, 8 k-points, bands at 2 k-points): 6.3 min on 32 vCPUs (AMD EPYC).", "Our DFT code, r²SCAN single point with band energies (54 atoms, 30 k-points, bands at 4 k-points): 30 s on 16 vCPUs (AMD EPYC).", "Our DFT code, r²SCAN DFPT Γ-point phonons, permittivity and Born charges with their ground state (54 atoms, 12 k-points, further k-points of its own for the field's response): 8.0 min on 16 vCPUs (AMD EPYC).", "pydefect, finite-size charge corrections, 20 runs: 2 to 5 s each on 4 vCPUs, summing to 53 s.", "Its runs, timed or not, include those on the perfect crystal, and the semilocal search for the defect's structures."]}}